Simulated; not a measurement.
{"material": "amorphous Ti₆₅Pb₁₉Nb₁₆ oxide", "nominal_atomic_percent": {"Nb": 5.54, "O": 65.4, "Pb": 6.57, "Ti": 22.49}, "how_its_cells_were_made": "The learned potential PET-MAD-S 1.6 cooled 6 melts of about 100 atoms (starting temperature 2900 to 3800 K) at 65 to 83 K/ps, with its pressure corrected to DFT's, to 45% of their starting temperature, and then to 300 K in a few ps. VASP, in r²SCAN+rVV10 without spin, then relaxed each glass's atoms and volume at 0 K. Springs kept the hot anions from pairing. So fast a quench leaves more disorder than a real glass has, and the composition may really crystallise or unmix.", "cell": "Number 1 of 6. One cell's values scatter about the glass's.", "atoms_in_the_cell": {"Nb": 6, "O": 65, "Pb": 6, "Ti": 22}, "structure": {"method": "A learned potential's quench, last relaxed in r²SCAN+rVV10 by our DFT code.", "cubic_cell_side_angstrom": 10.804, "positions_angstrom": {"Nb": [[7.9, 5.44, 1.94], [9.77, 7.75, 7.18], [5.86, 1.86, 7.92], [10.77, 1.19, 2.95], [1.14, 0.55, 0.16], [4.31, 6.11, 9.98]], "O": [[7.76, 1.05, 8.19], [4.44, 8.09, 2.97], [2.47, 3.19, 4.96], [8.19, 7.76, 5.98], [0.14, 5.27, 4.51], [5.52, 0.48, 9.34], [9.24, 8.16, 0.35], [2.39, 0.95, 9.21], [0.05, 10.38, 9.81], [6.31, 3.19, 9.91], [5.62, 1.02, 6.34], [0.39, 5.11, 10.15], [1.59, 1.3, 2.12], [9.77, 8.67, 3.01], [2.99, 5.59, 3.79], [5.61, 5.52, 8.68], [9.37, 9.51, 7.67], [1.46, 4.1, 2.0], [7.42, 9.33, 9.54], [3.41, 7.88, 6.29], [10.45, 3.45, 6.73], [5.82, 6.46, 5.88], [3.02, 6.73, 8.88], [1.11, 2.52, 10.6], [8.34, 4.97, 5.81], [4.97, 9.77, 0.49], [1.55, 9.82, 6.8], [10.15, 1.37, 8.2], [5.71, 7.47, 10.33], [8.56, 0.28, 0.05], [8.81, 6.43, 3.54], [6.53, 5.48, 3.52], [3.75, 6.85, 0.97], [1.75, 3.69, 8.31], [9.81, 2.44, 1.51], [9.06, 3.92, 8.84], [2.03, 8.15, 3.93], [6.47, 1.44, 1.02], [0.67, 8.02, 8.32], [6.71, 1.8, 3.55], [6.94, 3.79, 1.53], [6.97, 7.11, 1.62], [10.58, 5.96, 7.38], [10.71, 10.5, 1.48], [3.6, 9.37, 8.73], [0.27, 0.09, 4.5], [9.67, 5.13, 1.46], [10.77, 7.99, 5.44], [5.27, 3.56, 5.14], [3.9, 4.27, 10.5], [7.1, 9.52, 1.54], [5.67, 9.3, 5.19], [0.92, 6.78, 2.25], [4.68, 3.3, 2.44], [8.66, 2.21, 5.65], [7.65, 5.59, 10.62], [8.81, 0.53, 2.85], [8.45, 7.07, 8.58], [2.46, 10.1, 0.4], [6.99, 3.37, 7.49], [8.35, 3.67, 3.41], [3.05, 10.25, 4.74], [4.15, 2.65, 8.18], [3.89, 1.74, 0.17], [0.08, 2.79, 4.0]], "Pb": [[1.31, 1.65, 6.9], [0.67, 7.44, 10.65], [4.03, 5.04, 6.3], [6.09, 8.29, 7.26], [7.54, 0.2, 5.04], [3.97, 1.62, 4.16]], "Ti": [[0.01, 4.54, 8.35], [0.15, 3.91, 0.83], [7.17, 4.51, 9.14], [6.15, 3.66, 3.63], [10.55, 7.09, 3.69], [8.83, 2.53, 7.48], [5.47, 8.18, 1.36], [7.77, 7.57, 10.18], [1.28, 9.49, 5.06], [9.05, 9.58, 1.66], [7.44, 6.3, 5.06], [2.76, 6.95, 2.68], [2.4, 8.43, 7.76], [9.2, 10.77, 9.03], [5.17, 2.89, 0.72], [9.49, 3.79, 4.95], [7.93, 2.06, 2.09], [6.73, 10.6, 10.78], [4.07, 8.76, 4.74], [1.56, 4.26, 3.85], [2.83, 2.84, 9.54], [3.83, 10.66, 9.99]]}}, "density": {"method": "The volume that VASP's r²SCAN+rVV10 gave after the learned potential's quench.", "known_error": "It was 4% from the measured density (root mean square) in 45 oxide glasses and dense films.", "g_per_cm3": 5.13}, "thermal_conductivity": {"method": "Calculated by the harmonic theory of Allen and Feldman, in r²SCAN+rVV10 without spin, by our plane-wave PAW DFT code. That relaxed the cell's atoms again at its volume, to 0.003 eV/Å, and found its force constants by perturbation theory, at 500 eV and Γ. They were interpolated to 4×4×4 wavevectors, with the long-ranged forces of the Born charges. A mode's diffusivity sums its couplings to the others by the heat flux, and we gave that sum's delta function a Gaussian's standard deviation of 1.1 meV, which is four spacings of the lower half of the modes. The modes have Bose–Einstein statistics, and the structure is frozen at every temperature. Anharmonicity, the long free paths of sound waves, any electrons' heat and a film's interfaces are left out.", "known_error": "It usually reads low, and it failed its check on films. For about 55 bulk oxide glasses at room temperature, it gave a median 0.8 of the measured value, and 0.65 to 1.1 for eight in ten. About a quarter of those were measured as diffusivities, which we multiplied by our own heat capacities. For 19 oxide and nitride films the median was 0.8 too, but that range was 0.5 to 1.6, and it predicted the changes between one laboratory's films no better than assuming none. In–Zn and In–Ga–Zn oxides read 0.45 to 0.75, and no oxide of Hf or Zr could be checked. Other temperatures are nearly unchecked, and the cold values can be much lower still, as Si₃N₄'s was at 100 K.", "at_300_k_w_per_m_k": 0.868, "along_x_y_and_z_at_300_k_w_per_m_k": [0.894, 0.895, 0.816], "by_temperature_w_per_m_k": {"100 K": 0.392, "150 K": 0.573, "200 K": 0.705, "250 K": 0.8, "300 K": 0.868, "400 K": 0.954, "500 K": 1.0, "600 K": 1.03}}, "dielectric_response": {"method": "Perturbation theory in r²SCAN+rVV10 by our DFT code, on a shifted 2×2×2 mesh, with the ions' part from the harmonic modes at Γ. One soft mode can dominate that part in a cell.", "known_error": "These weren't themselves checked against measurements. In 356 oxide cells both constants were a median 2% above those of a method in VASP, whose static constant erred by about 25% against measured oxides. That one was 1.6 to 1.8 times too high for five of nine films with much La or Zr, and only 0.4 to 0.6 of the four highest measured constants, those of Nb₂O₅, SrTa₂O₆, LaLuO₃ and a bismuth borate.", "electronic_dielectric_constant": 5.42, "static_dielectric_constant": 38.0, "mean_born_charges_e": {"Nb": 6.4, "O": -2.7, "Pb": 3.43, "Ti": 5.29}}, "run_times": ["r²SCAN+rVV10 relaxation, perturbation theory with a field and Allen–Feldman sums in our DFT code (99 atoms): 635 s on 16 vCPUs (AMD EPYC)."]}